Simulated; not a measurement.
{"material": "amorphous SiO₂/largely crystalline HfO₂ with an oxide layer of 75% Sr and 25% Pr", "family": "dipole layers between amorphous silica and largely crystalline hafnia", "design": {"dopant": "Sr", "codopant": "Pr", "share": 25}, "added_cations_1e14_per_cm2": {"Pr": 1.81, "Sr": 5.44}, "method": "Learned potentials made this structure. NEP89 quenched the two films, and PET-MAD relaxed them, and then, with every mass set to 25 u, melted the middle of the stack at 5000 K, held it at 3200 K for 4.5 ps, cooled it to 1400 K in 9 ps and then to 100 K, and relaxed it. r²SCAN in our DFT code at 500 eV (PAW, Γ point, dipole correction) then relaxed it for up to 12 steps, towards 0.12 eV/Å. Atoms tagged 0 stayed where the potentials put them, and those tagged 2 moved as one body. The undoped stacks' and crystalline oxides' values were calculated beforehand in our DFT code, with the same PAW files. A threshold shift is the vacuum step of a blank, which is the same stack with a layer of HfO₂, less this stack's. The learned potential is poor for open 4f shells, so it melted La in place of Pr, and only the DFT relaxation tells the two apart. There Pr is trivalent, with its 4f electrons held in the core, so their levels are left out of the gap.", "check_against_measurements": "This method missed its check: for six elements, differences between mean shifts were 0.32 V off, where 0.25 was allowed and predicting no change gives 0.44. That supports a large change's direction, and not its size. The other quantities are unchecked. No measured shift was compared for Pr. Measured with Sr alone, in other stacks: the most negative of five caps of unknown dose (Kirsch et al., Applied Physics Letters, 2008), whose shifts were 0.25 to 0.6 V in size (Sivasubramani et al., VLSI Symposium 2007).", "limits": "There is no silicon channel, gate metal or fixed charge, and the layer was put at the interface by hand. The potentials have no explicit long-range electrostatics. PET-MAD's energies favour large dipoles more than r²SCAN's do, so it probably exaggerates differences between layers. The slab's free faces can set its gap. The melt's height is fixed by an assumed volume for each oxide, which the added thickness mostly repeats.", "note": "This is one small glass. Its step scatters from glass to glass by 0.6 to 1.2 V, depending on the layer, so only the mean of many is a prediction. A state's shares are as our DFT code divides it among the atoms, and another division would give other shares.", "caution": "Some of these results are doubtful; see the notes after them.", "zero_of_the_shifts": "The blank only adds HfO₂ to HfO₂, which should shift nothing, yet its vacuum step lies 0.26 ± 0.05 V from that of the stack with no layer, for an unknown cause. So the zero of these shifts is unsure by about that much, and those from the blank were mostly more negative than the measured ones.", "threshold_shift_of_all_cells_V": {"mean": -0.888, "standard_error": 0.077, "cells": 127, "mean_from_the_stack_with_no_layer": -0.621}, "r2SCAN": {"vacuum_step_hafnia_less_silica_eV": -0.913, "slab_gap_eV": 3.945, "highest_filled_state_shares": {"O": 0.93, "Si": 0.01, "Hf": 0.03, "Pr": 0.03, "Sr": 0.0}, "lowest_empty_state_shares": {"O": 0.42, "Si": 0.0, "Hf": 0.58, "Pr": 0.0, "Sr": 0.0}, "threshold_shift_V": -0.426, "largest_force_left_eV_per_angstrom": 0.296, "dopants": {"Pr": {"effective_coordination_number": 4.92, "oxygen_bond_angstrom": 2.378, "share_of_its_oxygens_on_Si": 0.45, "share_of_its_oxygens_on_Hf": 0.64}, "Sr": {"effective_coordination_number": 5.39, "oxygen_bond_angstrom": 2.534, "share_of_its_oxygens_on_Si": 0.6, "share_of_its_oxygens_on_Hf": 0.53}}, "Si_O_Si_bridges": 42, "oxygens_on_one_Si": 12, "O_O_bonds": 0}, "structure_from_the_learned_potentials": {"cell_angstrom": [10.5, 10.5, 30.0], "elements": "O Si O O O O Si O O O Si O O O Si O O Si O Si O Si O O O Si O Si Si O Si Si O O O O Si O O O O O Si O O O O O Si Si Si Si O O O O O O O O Si O O Si Si Si O O Si O Si O Hf O O O Hf Hf Hf O O O Hf Hf O O O Hf Hf O O Hf O O O O Hf O O Hf Hf Hf O O O O O O Hf O Hf O O O O O Hf O Hf Hf O Hf O Hf O O O O O O Hf O Hf O O O O O Hf Hf O O O O O Pr Sr O Sr Sr Sr Pr O O O O O Sr O Sr O", "tags": "10101111011001011011101010001011110111000010000100101010010000010110110022222221112212211212111112211222112221112121212121212121221122121211121111111111111111111", "positions_angstrom": [[6.049, 2.464, 16.768], [9.276, 6.598, 9.208], [1.249, 10.248, 10.441], [2.996, 5.014, 5.491], [7.104, 1.616, 11.746], [8.451, 0.031, 13.426], [9.558, 5.74, 11.971], [5.265, 3.554, 14.424], [1.563, 6.036, 7.222], [8.688, 6.218, 10.667], [0.287, 0.736, 11.289], [9.256, 2.443, 7.776], [2.486, 1.594, 9.216], [5.839, 10.353, 13.344], [8.118, 1.306, 7.665], [9.328, 0.794, 10.671], [4.218, 5.517, 15.753], [5.619, 5.34, 8.762], [3.543, 0.554, 11.573], [2.758, 0.354, 10.226], [10.312, 6.962, 12.597], [3.418, 9.474, 7.746], [5.076, 5.329, 10.319], [8.483, 7.932, 8.69], [4.066, 8.53, 13.558], [4.455, 5.193, 6.194], [5.246, 6.572, 5.832], [1.819, 4.564, 6.559], [6.471, 2.952, 15.333], [4.248, 5.209, 7.852], [4.874, 5.162, 14.321], [1.102, 3.693, 10.615], [0.447, 0.162, 12.804], [0.056, 4.573, 11.452], [0.328, 7.123, 9.155], [4.105, 5.145, 12.884], [7.086, 0.874, 13.17], [2.623, 4.267, 10.906], [0.644, 3.569, 9.063], [4.739, 2.2, 7.908], [10.146, 8.079, 6.781], [4.772, 8.794, 7.17], [9.954, 0.131, 14.137], [6.522, 4.073, 8.243], [7.016, 1.912, 6.631], [3.622, 9.763, 9.348], [6.17, 6.789, 8.29], [7.121, 9.683, 10.784], [5.922, 2.996, 7.152], [5.887, 7.631, 6.917], [7.687, 0.621, 10.525], [8.675, 8.676, 7.264], [10.318, 1.323, 15.093], [8.685, 10.321, 7.313], [1.008, 2.227, 11.372], [0.257, 4.085, 6.456], [2.465, 3.141, 7.08], [8.228, 8.737, 16.679], [2.119, 8.528, 7.599], [7.323, 1.287, 9.08], [10.026, 3.853, 7.909], [3.101, 0.407, 7.012], [5.366, 3.873, 5.892], [4.613, 9.785, 14.397], [0.922, 7.451, 7.661], [7.87, 5.413, 14.474], [8.527, 5.006, 13.052], [9.201, 5.213, 8.31], [3.705, 5.498, 11.283], [3.156, 6.973, 11.283], [3.167, 1.871, 7.76], [7.318, 8.254, 6.427], [9.859, 2.372, 22.979], [8.504, 9.376, 24.44], [3.254, 5.872, 24.449], [8.504, 5.871, 24.441], [9.872, 5.87, 22.972], [7.203, 4.119, 24.078], [9.872, 9.373, 22.97], [9.87, 5.695, 20.863], [1.532, 4.073, 20.071], [6.682, 3.86, 19.418], [1.957, 7.621, 24.079], [7.209, 7.622, 24.07], [9.66, 4.12, 18.755], [8.446, 0.636, 22.489], [6.054, 2.374, 24.507], [0.445, 2.444, 19.253], [0.624, 5.819, 19.194], [3.196, 4.114, 22.498], [2.186, 3.575, 15.164], [1.949, 0.624, 24.086], [1.302, 7.228, 15.228], [4.582, 9.238, 20.937], [1.348, 7.456, 20.234], [5.288, 7.748, 18.987], [6.519, 7.703, 20.619], [0.802, 2.372, 24.509], [5.725, 4.119, 22.694], [5.624, 2.342, 18.739], [3.459, 4.284, 20.233], [4.62, 5.872, 22.977], [0.476, 4.119, 22.696], [6.064, 5.877, 24.499], [4.397, 0.708, 18.504], [0.778, 9.333, 17.192], [3.208, 7.624, 22.495], [5.724, 0.626, 22.694], [4.608, 2.373, 22.986], [1.444, 2.732, 17.557], [3.496, 0.469, 20.286], [4.532, 5.956, 20.898], [6.065, 9.37, 24.5], [10.003, 0.607, 18.884], [5.735, 7.623, 22.683], [1.809, 1.359, 20.141], [7.202, 0.625, 24.078], [7.432, 6.189, 19.92], [4.619, 9.374, 22.978], [0.491, 9.082, 19.182], [3.245, 2.375, 24.467], [3.331, 7.625, 20.138], [8.446, 4.113, 22.49], [8.413, 4.399, 20.32], [0.812, 5.875, 24.503], [0.955, 5.392, 17.18], [3.253, 9.375, 24.451], [4.456, 2.411, 20.674], [0.476, 0.626, 22.695], [3.195, 0.636, 22.5], [2.632, 4.451, 16.808], [7.162, 1.124, 19.077], [1.951, 4.119, 24.085], [8.496, 2.374, 24.458], [2.898, 5.957, 18.946], [0.486, 7.622, 22.686], [6.332, 5.994, 14.209], [8.459, 7.624, 22.485], [8.6, 0.474, 20.342], [10.259, 7.846, 16.308], [2.546, 9.399, 19.324], [0.812, 9.369, 24.502], [4.084, 3.78, 18.31], [9.394, 2.418, 20.802], [10.095, 7.411, 18.376], [1.661, 8.078, 13.292], [10.235, 3.557, 15.898], [7.435, 9.275, 20.047], [5.887, 5.677, 17.912], [2.291, 0.595, 16.745], [4.969, 8.843, 11.253], [6.518, 9.628, 17.749], [9.913, 9.495, 20.876], [10.101, 9.116, 14.642], [7.633, 4.123, 15.477], [8.771, 6.426, 15.294], [5.479, 9.335, 15.689], [7.518, 8.452, 14.452], [3.52, 0.422, 14.696], [3.034, 2.317, 13.25], [7.151, 1.833, 14.448]]}, "structure_after_r2SCAN": {"cell_angstrom": [10.5, 10.5, 30.0], "elements": "O Si O O O O Si O O O Si O O O Si O O Si O Si O Si O O O Si O Si Si O Si Si O O O O Si O O O O O Si O O O O O Si Si Si Si O O O O O O O O Si O O Si Si Si O O Si O Si O Hf O O O Hf Hf Hf O O O Hf Hf O O O Hf Hf O O Hf O O O O Hf O O Hf Hf Hf O O O O O O Hf O Hf O O O O O Hf O Hf Hf O Hf O Hf O O O O O O Hf O Hf O O O O O Hf Hf O O O O O Pr Sr O Sr Sr Sr Pr O O O O O Sr O Sr O", "tags": "10101111011001011011101010001011110111000010000100101010010000010110110022222221112212211212111112211222112221112121212121212121221122121211121111111111111111111", "positions_angstrom": [[6.246, 2.541, 16.754], [9.276, 6.598, 9.208], [1.245, 10.287, 10.429], [2.996, 5.014, 5.491], [7.089, 1.419, 11.824], [8.56, -0.197, 13.384], [9.562, 5.761, 11.922], [5.433, 3.339, 14.281], [1.563, 6.036, 7.222], [8.658, 6.147, 10.618], [0.278, 0.771, 11.287], [9.256, 2.443, 7.776], [2.486, 1.594, 9.216], [5.993, 9.86, 13.245], [8.118, 1.306, 7.665], [9.309, 0.739, 10.678], [4.495, 5.273, 15.736], [5.619, 5.34, 8.762], [3.582, 0.507, 11.552], [2.763, 0.352, 10.224], [9.96, 7.106, 12.633], [3.418, 9.474, 7.746], [5.109, 5.335, 10.318], [8.483, 7.932, 8.69], [3.929, 8.441, 13.57], [4.455, 5.193, 6.194], [5.246, 6.572, 5.832], [1.819, 4.564, 6.559], [6.596, 2.685, 15.222], [4.248, 5.209, 7.852], [5.055, 4.954, 14.26], [1.153, 3.73, 10.603], [0.516, 0.207, 12.792], [0.302, 4.849, 11.391], [0.328, 7.123, 9.155], [4.222, 5.023, 12.86], [7.127, 0.526, 13.164], [2.727, 4.156, 10.853], [0.644, 3.569, 9.063], [4.739, 2.2, 7.908], [10.146, 8.079, 6.781], [4.772, 8.794, 7.17], [10.036, 0.07, 14.124], [6.522, 4.073, 8.243], [7.016, 1.912, 6.631], [3.622, 9.763, 9.348], [6.17, 6.789, 8.29], [7.087, 9.602, 10.642], [5.922, 2.996, 7.152], [5.887, 7.631, 6.917], [7.672, 0.55, 10.504], [8.675, 8.676, 7.264], [10.159, 1.311, 15.059], [8.685, 10.321, 7.313], [0.923, 2.294, 11.367], [0.257, 4.085, 6.456], [2.465, 3.141, 7.08], [8.479, 8.446, 16.533], [2.119, 8.528, 7.599], [7.323, 1.287, 9.08], [10.026, 3.853, 7.909], [3.101, 0.407, 7.012], [5.366, 3.873, 5.892], [4.757, 9.529, 14.4], [0.922, 7.451, 7.661], [8.048, 5.111, 14.353], [8.677, 4.788, 12.903], [9.201, 5.213, 8.31], [3.747, 5.402, 11.299], [3.107, 6.845, 11.324], [3.167, 1.871, 7.76], [7.318, 8.254, 6.427], [10.207, 2.109, 22.886], [8.852, 9.112, 24.347], [3.601, 5.608, 24.356], [8.851, 5.608, 24.348], [10.219, 5.607, 22.879], [7.55, 3.856, 23.985], [10.219, 9.11, 22.878], [10.203, 5.446, 20.782], [1.846, 3.821, 19.98], [7.011, 3.583, 19.434], [2.305, 7.358, 23.986], [7.556, 7.359, 23.978], [9.986, 3.868, 18.648], [8.793, 0.372, 22.396], [6.402, 2.111, 24.414], [0.782, 2.197, 19.132], [0.959, 5.584, 19.124], [3.543, 3.851, 22.405], [2.396, 3.462, 15.07], [2.297, 0.36, 23.993], [1.247, 6.863, 15.043], [4.942, 8.972, 20.845], [1.698, 7.212, 20.152], [5.656, 7.486, 18.88], [6.889, 7.437, 20.528], [1.149, 2.109, 24.416], [6.072, 3.856, 22.601], [5.976, 2.096, 18.692], [3.775, 4.024, 20.169], [4.967, 5.609, 22.884], [0.823, 3.856, 22.603], [6.411, 5.614, 24.406], [4.802, 0.418, 18.446], [1.128, 9.064, 17.124], [3.556, 7.361, 22.402], [6.071, 0.363, 22.602], [4.955, 2.11, 22.893], [1.779, 2.446, 17.438], [3.855, 0.216, 20.226], [4.891, 5.699, 20.809], [6.412, 9.107, 24.408], [10.373, 0.342, 18.805], [6.082, 7.36, 22.59], [2.205, 1.148, 19.993], [7.55, 0.362, 23.985], [7.786, 5.926, 19.816], [4.966, 9.11, 22.886], [0.835, 8.817, 19.115], [3.593, 2.112, 24.374], [3.682, 7.369, 20.06], [8.794, 3.85, 22.397], [8.77, 4.129, 20.24], [1.16, 5.612, 24.41], [1.319, 5.149, 17.157], [3.601, 9.112, 24.358], [4.823, 2.135, 20.613], [0.823, 0.363, 22.602], [3.542, 0.372, 22.407], [2.934, 4.164, 16.761], [7.532, 0.849, 18.868], [2.298, 3.856, 23.992], [8.844, 2.111, 24.365], [3.24, 5.698, 18.907], [0.834, 7.359, 22.593], [6.523, 5.739, 14.112], [8.807, 7.361, 22.392], [8.936, 0.219, 20.213], [10.442, 7.701, 16.263], [2.894, 9.16, 19.25], [1.159, 9.106, 24.409], [4.376, 3.49, 18.294], [9.738, 2.154, 20.698], [10.398, 7.175, 18.31], [1.62, 7.896, 13.193], [10.47, 3.514, 15.845], [7.782, 9.012, 19.92], [6.224, 5.377, 17.837], [2.758, 0.272, 16.846], [4.942, 8.735, 11.24], [6.751, 9.334, 17.678], [10.244, 9.249, 20.787], [10.399, 9.09, 14.644], [7.882, 3.697, 15.148], [8.922, 6.045, 15.286], [5.621, 8.974, 15.648], [7.801, 8.133, 14.289], [3.895, 0.338, 14.74], [3.236, 2.166, 13.266], [6.946, 1.289, 14.565]]}, "notes_on_the_results": {"known_limit": "Where our DFT code holds a lanthanide's 4f shell in the core, it uses pslibrary's PAW files with an added f projector. That projector was set by agreement with VASP, so a repeat in VASP isn't wholly independent. "}, "run_times": ["melt and quench of 2 cells with the learned potential PET-MAD, 64 runs (161 atoms): 2,069 to 5,123 s each on 4 vCPUs (AMD EPYC, Intel Xeon).", "r²SCAN relaxation in our DFT code, 127 runs (161 atoms): 134 to 1,292 s each on 16 vCPUs (AMD EPYC, Intel Xeon).", "HSE06 single point in our DFT code, 4 runs (161 atoms): 418 to 782 s each on 16 vCPUs (AMD EPYC, Intel Xeon)."]}